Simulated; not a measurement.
{"formula": "NiO2", "space_group": "R-3m", "property": "orbital make-up of the electronic states", "method": {"name": "r²SCAN+U+rVV10 (U = 2.4 eV on Ni), with Löwdin's projections of the states", "program": "our DFT code", "known_error": "In our tests on eleven compounds of Cr to Ni, VASP's U, which acts on other orbitals than our DFT code's, gave the d states 1 to 9 points more of the valence edge, in one made the lowest empty state another band's, and moved the d states' centre up by up to 0.4 eV and the anion's p down by up to 0.6 in the five where those were compared, while another choice of orbitals often changes a share by 10 to 60% of itself."}, "notes": ["Our DFT code projects the states on free atoms' orbitals, made orthogonal by Löwdin's method, and our own script averages over energy, so counts and shares are approximate.", "A shell's centre is the mean energy of the middle 80% of its filled states, over all its element's atoms, and its marks are the means around their 10% and 90% points. Its count includes its share of the bonds, so a formally empty shell has one too.", "What a shell has below the lowest energy that is counted, as in the 2s bands of N, O and F, is left out, so its count can be short.", "Energies are from the valence-band top, and states are counted down to −12 eV. A shell may have gaps between its marks, so its centre is a mean and needn't be a level. Weight in a distant band can pull a mark far out, and the centre too.", "The U lowers the filled states of the shell that it acts on and raises the empty ones, so these figures depend on its size.", "The shares of the highest filled and the lowest empty state are means over any states that are degenerate with them. Those within 0.3 eV can differ, since a flatter band nearby can outweigh that state.", "The rest of the states lies in shells that aren't named, such as most elements' outer s, or in no orbital, as between the atoms. Most metals' empty p shells aren't projected on, so their neighbours' counts and shares take in part of that weight.", "The remaining notes are on the crystal's structure and ground state.", "In a compound of low-spin Fe, Co or Ni without moments, the gap in r²SCAN+U+rVV10 can be too wide as well as too narrow."], "structure": {"cell": {"a": 2.764, "c": 14.424}, "sites": [["Ni", "3a", 0, 0, 0], ["O", "6c", 0, 0, 0.399]], "relaxed_in": "r²SCAN+U+rVV10 (U = 2.4 eV on Ni)", "starting_structure": "a calculated one from the Alexandria database"}, "values": {"filled_shells": {"Ni 3d": {"electrons_per_atom": 7.9, "centre_eV": -3.51, "lower_mark_eV": -5.8, "upper_mark_eV": -1.2}, "O 2p": {"electrons_per_atom": 4.7, "centre_eV": -2.9, "lower_mark_eV": -5.8, "upper_mark_eV": -0.6}}, "shares_within_0.3_eV_of_the_valence_band_top_percent": {"O 2p": 83, "Ni 3d": 15, "the rest": 2}, "shares_within_0.3_eV_of_the_conduction_band_bottom_percent": {"Ni 3d": 53, "O 2p": 42, "the rest": 5}, "shares_of_the_highest_filled_state_percent": {"O 2p": 96, "Ni 3d": 3, "the rest": 1}, "shares_of_the_lowest_empty_state_percent": {"Ni 3d": 56, "O 2p": 38, "the rest": 6}}, "ground_state": {"method": "r²SCAN+U+rVV10", "program": "our DFT code", "energy_above_hull_meV_per_atom": 173, "magnetic_order": "none"}, "notes_on_the_results": {"notes": ["The remaining notes are on the crystal's structure and ground state.", "Another structure of this formula, one from the Materials Project in space group R-3m too but with its atoms arranged differently, lies 17 meV per atom below the crystal."]}, "run_times": {"this_property": ["Our DFT code, r²SCAN+U+rVV10 single point with density of states (3 atoms, 11×11×11 k-mesh, 23×23×23 k-mesh for the density of states): 20 s on 4 vCPUs (AMD EPYC)."]}}